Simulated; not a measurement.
{"formula": "LaMgAg4Al2", "space_group": "R-3m", "property": "Bader charges", "method": {"name": "r²SCAN, with Bader's analysis of the density", "program": "our DFT code", "known_error": "In our tests on over 100 crystals, our DFT code's and VASP's mean charges of an element differed by 0.01 e in the median, and by about 0.3 e at most, in perchlorates, where our DFT code's match a calculation with all the electrons."}, "notes": ["Sites are numbered by element in the order of the structure's list, and are given only where an element's atoms differ by 0.05 e or more.", "A Bader charge is not an oxidation state: in a salt it's usually smaller, and in an alloy it also counts how the atoms share the space.", "Our own script averages the atoms' charges, and gives any maximum of the density on a bond between two like atoms of a non-metal or metalloid to those atoms.", "Electrons between the atoms, as in an electride, count as an atom's unless the density has a maximum there."], "values": {"mean_charges_e": {"La": 1.53, "Mg": 1.58, "Ag": -1.17, "Al": 0.78}, "charges_of_unlike_sites_e": {"Ag1": -0.97, "Ag2": -1.37}, "mean_basin_volumes_Å3": {"La": 23.7, "Mg": 5.7, "Ag": 25.3, "Al": 14.9}}, "structure": {"cell": {"a": 4.519, "c": 27.17}, "sites": [["La", "3a", 0, 0, 0], ["Mg", "3b", 0, 0, 0.5], ["Ag", "6c", 0, 0, 0.1319], ["Ag", "6c", 0, 0, 0.4024], ["Al", "6c", 0, 0, 0.2419]], "relaxed_in": "r²SCAN", "starting_structure": "a calculated one from the Alexandria database"}, "ground_state": {"method": "r²SCAN", "program": "our DFT code", "energy_above_hull_meV_per_atom": 98, "magnetic_order": "none"}, "run_times": {"this_property": ["Our DFT code, r²SCAN single point with Bader charges (8 atoms, 722 k-points): 32 s on 4 vCPUs (Intel Xeon)."]}}